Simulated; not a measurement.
{"material": "amorphous Ge₆₈Ti₃₂ oxide", "family": "optical oxide films and glasses", "design": {"base": "Ge", "second": "Ti", "second_percent": 32, "third": null, "third_percent": 0, "fourth": null, "fourth_percent": 0}, "nominal_atomic_percent": {"Ge": 22.67, "O": 66.67, "Ti": 10.67}, "method": "One cell of this glass, which learned potentials quenched from the melt and DFT then relaxed. One cell's values scatter about the glass's. Springs kept the hot anions from pairing. So fast a quench leaves more disorder than a real glass has, and the composition may really crystallise or unmix. VASP then calculated the cells in r²SCAN+rVV10 at one k-point, without spin. A cell counts as relaxed if no force is over 0.15 eV/Å. A learned potential proposes how the ions follow a strain or a field, and directions in which it slides are pinned. That can leave one cell's modulus a fifth too high. The moduli are Voigt's averages, an upper bound. Neighbours are counted within 1.32 times the cation's usual distance to its three nearest anions, and their means are over the cations. The mean bond length averages each kind of bond's median. The formation energy is from the elements' crystals and molecules, whose runs had their own cutoff and k-meshes, with no correction. The electrons' responses are plain r²SCAN's. The spectrum is of independent electrons on a finer mesh, with the empty bands raised by HSE06's shift. Tauc's line is fitted where α is 30,000 to 200,000 per cm, and no gap is given where it ends well below the cells' lowest transitions. The index is at 633 nm, from ε∞ in a finite field, with that spectrum's dispersion.", "check_against_measurements": {"summary": "Against measurements on dense films and bulk glasses of oxides and oxynitrides, this method's mean error, and its root-mean-square error in a change, were: density 1% low and 5% (45 cases); Young's modulus 18% low and 21% (29 cases); index 1% high and 3% (34 cases); dielectric constant κ 3% low and 37% (76 cases); Tauc gap 13% low and 23% (31 cases, and 1 with no value). Over amorphous materials of all sorts, they were 1% high and 2% for 50 bond lengths, and 1% high and 13% for 53 coordination numbers. No formation energy or thermal conductivity was compared.", "properties": {"density": {"bar": "met", "least_change_taken_as_resolved": "12%"}, "Young's modulus": {"bar": "missed, with an error in a change of 21% (23% among films), against a bar of 11% and 64% for predicting no change", "least_change_taken_as_resolved": "26%"}, "refractive index": {"bar": "missed, with an error in a change of 4.1% among films, against a bar of 3.5% and 19% for predicting no change", "least_change_taken_as_resolved": "7%"}, "dielectric constant κ": {"bar": "missed, with an error in a change of 37% (45% among films), against a bar of 15% and 90% for predicting no change", "least_change_taken_as_resolved": "57%"}, "Tauc gap": {"bar": "missed, with an error in a change of 23%, against a bar of 9% and 39% for predicting no change", "least_change_taken_as_resolved": "26%"}, "mean bond length": {"bar": "missed, with an error in a change of 2.7% among films, against a bar of 2% and 22% for predicting no change", "least_change_taken_as_resolved": "4%"}, "mean coordination number": {"bar": "missed, with an error in a change of 13% (15% among films), against a bar of 10% and 69% for predicting no change", "least_change_taken_as_resolved": "17%"}}}, "atoms_in_the_cell": {"Ge": 23, "O": 68, "Ti": 11}, "density_g_per_cm3": 3.979, "youngs_modulus_gpa": 67.048, "mean_coordination": 4.559, "mean_bond_length_angstrom": 1.814, "formation_energy_ev_per_atom": -2.196, "static_dielectric_constant": 10.675, "refractive_index": 1.894, "tauc_gap_ev": 4.605, "bulk_modulus_gpa": 47.848, "shear_modulus_gpa": 26.471, "electronic_dielectric_constant": 3.462, "hse06_gap_between_levels_at_gamma_ev": 4.199, "failures": [], "structure_from_the_learned_potential": {"cubic_cell_side_angstrom": 11.22, "positions_angstrom": {"Ge": [[5.581, 3.894, 7.658], [1.24, 8.616, 8.239], [5.46, 7.969, 10.841], [2.264, 0.969, 10.968], [5.758, 10.989, 7.784], [2.959, 3.864, 10.88], [8.339, 8.694, 0.459], [3.698, 9.955, 1.133], [1.795, 6.003, 1.616], [10.81, 10.29, 10.297], [11.078, 1.309, 1.34], [10.42, 0.894, 4.173], [9.968, 1.822, 9.389], [1.407, 6.193, 10.084], [0.673, 2.403, 6.814], [9.439, 6.163, 10.165], [7.198, 11.111, 4.875], [2.685, 0.056, 7.878], [3.368, 7.795, 4.727], [7.519, 5.011, 3.473], [7.873, 6.107, 7.447], [10.602, 9.192, 5.659], [6.828, 1.891, 9.729]], "O": [[7.504, 6.776, 3.748], [1.5, 1.987, 1.146], [2.456, 9.584, 7.476], [7.744, 8.874, 2.057], [10.974, 2.757, 8.292], [6.977, 8.8, 10.576], [2.275, 11.115, 9.555], [5.089, 9.79, 2.178], [8.869, 9.214, 5.733], [4.901, 7.582, 3.954], [1.873, 3.691, 6.73], [5.561, 7.19, 1.222], [4.249, 5.052, 10.817], [2.685, 2.39, 10.007], [4.058, 9.022, 10.917], [5.445, 2.867, 6.278], [9.427, 10.014, 0.084], [8.782, 0.391, 4.35], [4.048, 3.007, 3.937], [3.438, 5.843, 2.107], [5.968, 4.397, 2.819], [7.173, 2.285, 0.166], [2.169, 4.816, 9.196], [2.474, 0.792, 3.472], [1.531, 0.904, 6.928], [1.095, 6.163, 6.392], [3.633, 0.417, 0.688], [0.134, 10.647, 5.005], [2.726, 9.419, 4.693], [10.365, 0.141, 8.999], [0.619, 0.009, 0.179], [1.365, 3.579, 3.221], [2.241, 9.573, 2.019], [7.384, 3.956, 4.831], [7.208, 4.564, 7.733], [0.305, 5.851, 2.533], [6.567, 7.199, 6.73], [2.159, 6.755, 4.03], [9.257, 7.202, 0.329], [1.482, 4.716, 0.32], [3.581, 7.249, 6.405], [5.285, 9.297, 7.774], [7.024, 0.04, 6.627], [1.694, 7.196, 0.302], [8.874, 6.55, 6.099], [4.264, 0.601, 7.416], [10.259, 2.255, 2.711], [8.346, 2.133, 8.873], [8.379, 6.814, 8.938], [8.813, 4.492, 2.344], [2.13, 7.158, 8.671], [11.146, 0.047, 2.691], [10.535, 4.834, 4.642], [6.311, 0.247, 9.374], [10.913, 2.146, 5.347], [10.943, 7.965, 4.475], [6.727, 9.421, 4.481], [4.371, 5.156, 7.509], [9.174, 4.496, 10.574], [5.549, 2.933, 9.116], [11.039, 8.666, 7.245], [0.469, 8.913, 9.791], [10.091, 2.001, 11.188], [3.733, 3.341, 1.273], [6.205, 1.14, 4.16], [6.747, 5.02, 0.452], [5.183, 7.073, 9.362], [11.007, 6.19, 9.453]], "Ti": [[0.502, 6.352, 4.715], [4.942, 5.146, 1.301], [6.064, 8.436, 2.775], [5.79, 2.887, 4.507], [8.012, 3.89, 0.617], [1.719, 10.45, 3.555], [2.436, 5.297, 7.376], [4.941, 7.567, 7.648], [10.815, 4.132, 3.098], [2.789, 2.565, 2.769], [7.762, 7.829, 5.287]]}}, "structure_relaxed_by_dft": {"cubic_cell_side_angstrom": 11.109, "positions_angstrom": {"Ge": [[5.511, 3.849, 7.645], [1.21, 8.514, 8.134], [5.477, 7.86, 10.701], [2.259, 0.955, 10.814], [5.673, 10.848, 7.716], [2.943, 3.838, 10.728], [8.308, 8.636, 0.53], [3.692, 9.842, 1.06], [1.854, 6.051, 1.813], [10.702, 10.189, 10.159], [10.977, 1.279, 1.296], [10.295, 0.867, 4.102], [9.819, 1.822, 9.27], [1.456, 6.161, 10.114], [0.61, 2.464, 6.713], [9.383, 6.101, 10.116], [7.105, 10.969, 4.845], [2.628, 0.063, 7.727], [3.305, 7.689, 4.595], [7.482, 4.936, 3.489], [7.806, 6.038, 7.408], [10.429, 9.137, 5.635], [6.687, 1.822, 9.706]], "O": [[7.425, 6.702, 3.698], [1.5, 1.989, 1.12], [2.341, 9.499, 7.269], [7.727, 8.828, 2.134], [10.767, 2.817, 8.166], [6.976, 8.736, 10.494], [2.294, 10.959, 9.413], [5.06, 9.669, 2.132], [8.695, 9.195, 5.757], [4.854, 7.415, 3.889], [1.786, 3.775, 6.622], [5.569, 7.095, 1.205], [4.277, 4.996, 10.677], [2.609, 2.376, 9.836], [4.043, 8.879, 10.747], [5.373, 2.827, 6.262], [9.353, 9.981, 0.123], [8.657, 0.341, 4.214], [4.012, 3.055, 3.916], [3.523, 5.674, 2.14], [6.015, 4.211, 2.757], [7.063, 2.228, 0.245], [2.18, 4.8, 9.121], [2.509, 0.796, 3.43], [1.492, 0.986, 6.823], [1.103, 6.264, 6.22], [3.654, 0.421, 0.629], [0.121, 10.567, 4.987], [2.716, 9.326, 4.632], [10.28, 0.154, 8.848], [0.643, 0.019, 0.133], [1.372, 3.538, 3.241], [2.227, 9.499, 1.957], [7.317, 3.941, 4.89], [7.145, 4.503, 7.766], [0.233, 5.726, 2.528], [6.482, 7.084, 6.658], [2.012, 6.831, 3.706], [9.209, 7.129, 0.405], [1.545, 4.752, 0.381], [3.503, 7.076, 6.251], [5.174, 9.159, 7.681], [6.965, 0.052, 6.596], [1.744, 7.207, 0.442], [8.803, 6.493, 6.054], [4.213, 0.58, 7.249], [10.126, 2.198, 2.658], [8.171, 2.058, 8.784], [8.337, 6.77, 8.881], [8.771, 4.421, 2.362], [2.175, 7.106, 8.605], [11.066, 0.013, 2.644], [10.369, 4.812, 4.665], [6.15, 0.182, 9.347], [10.763, 2.191, 5.222], [10.638, 7.931, 4.382], [6.587, 9.287, 4.476], [4.325, 5.139, 7.457], [9.152, 4.413, 10.498], [5.412, 2.878, 9.096], [10.848, 8.55, 7.204], [0.481, 8.797, 9.712], [9.95, 1.968, 11.068], [3.771, 3.246, 1.199], [6.108, 1.11, 4.116], [6.773, 4.994, 0.409], [5.242, 6.932, 9.242], [10.963, 6.162, 9.419]], "Ti": [[0.359, 6.343, 4.606], [4.966, 4.999, 1.262], [6.019, 8.302, 2.727], [5.735, 2.852, 4.492], [7.979, 3.806, 0.649], [1.717, 10.358, 3.49], [2.406, 5.344, 7.297], [4.846, 7.426, 7.556], [10.7, 4.032, 3.14], [2.796, 2.55, 2.727], [7.67, 7.762, 5.244]]}}, "run_times": ["melt and quench on the learned potential PET-MAD-S 1.6 (with VASP's single points, to correct its pressure), 6 runs (99 to 102 atoms): 8,026 to 13,205 s each on 4 vCPUs (AMD EPYC, Intel Xeon).", "r²SCAN+rVV10 relaxation in VASP, 6 runs (99 to 102 atoms): 770 to 2,484 s each on 16 vCPUs (AMD EPYC, Intel Xeon).", "r²SCAN response to a field in VASP, 4 runs (99 to 102 atoms): 3,404 to 4,542 s each on 16 vCPUs (AMD EPYC, Intel Xeon).", "r²SCAN response to a field in VASP (again, by damped steps, as the Born charges had missed their sum rule), 2 runs (102 atoms): 3,865 to 5,118 s each on 16 vCPUs (AMD EPYC).", "r²SCAN+rVV10 force constants in VASP, 4 runs (99 to 102 atoms): 1,829 to 2,893 s each on 16 vCPUs (AMD EPYC).", "r²SCAN+rVV10 elastic constants in VASP, 6 runs (99 to 102 atoms): 1,971 to 3,104 s each on 16 vCPUs (AMD EPYC, Intel Xeon).", "HSE06 levels in VASP, 4 runs (99 to 102 atoms): 300 to 477 s each on 16 vCPUs (AMD EPYC, Intel Xeon).", "r²SCAN optical spectrum in VASP, 4 runs (99 to 102 atoms): 784 to 1,303 s each on 16 vCPUs (AMD EPYC, Intel Xeon)."]}